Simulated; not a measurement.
{"formula": "Mn2Pd8Zn", "space_group": "C2/m", "property": "magnetic ground state among collinear orders", "method": {"name": "r²SCAN", "program": "dft", "known_error": "On metals of V to Ni other than oxides and halides in our tests, it told rightly whether a magnet has a net moment or is an antiferromagnet in 82 of 96, made strong magnets' net moments 14% too large on average, and gave moments to 13 of 22 that have no magnetic order. Its competing phases and elements may have used any of our builds. Put on one zero, their energies agreed within 0.13 meV per atom in nine of ten, but about one magnetic run in fifty ended in another state."}, "notes": ["The moments are spins alone, and a site's is that within a sphere whose radius is about 0.4 of its atom's shortest bond.", "A label such as Pd4 counts that element's sites, in the structure's order.", "Plain r²SCAN's moments in the antiferromagnetic metals that we tested were about right where the measured ones are large, but 1 to 2 μB too high where those are about 2 μB or less. Plain r²SCAN also gives moments, small or large, to many metals that have no magnetic order."], "caution": "Some of these results are doubtful; see the notes after them.", "structure": {"cell": {"a": 13.848, "b": 3.977, "c": 6.117, "beta": 105.58}, "sites": [["Mn", "4i", 0.2757, 0, 0.3537], ["Pd", "4i", 0.0951, 0, 0.4556], ["Pd", "4i", 0.1784, 0, 0.9139], ["Pd", "4i", 0.3581, 0, 0.8081], ["Pd", "4i", 0.4569, 0, 0.2686], ["Zn", "2a", 0, 0, 0]], "relaxed_in": "r²SCAN", "starting_structure": "a calculated one from the Alexandria database"}, "values": {"magnetic_order": "antiferromagnetic", "kind_of_order_is_decided_in_this_method": true, "net_moment_μB_per_formula_unit": 0.0, "site_moments_μB": {"Mn": [4.13, -4.13], "Pd4": [0.03, -0.03]}, "list_of_orders": [{"order": "the ground state's order (spins opposed in all of the Mn–Mn pairs at 2.94 Å, all at 4.60 Å, all at 5.95 Å and none at 6.12 Å)", "energy_meV_per_magnetic_atom": -67}, {"order": "spins opposed in all of the Mn–Mn pairs at 2.94 Å, none at 4.60 Å, all at 5.95 Å and all at 6.12 Å", "energy_meV_per_magnetic_atom": -59}, {"order": "spins opposed in all of the Mn–Mn pairs at 2.94 Å, none at 4.60 Å, none at 5.95 Å and all at 6.12 Å", "energy_meV_per_magnetic_atom": -56}, {"order": "spins opposed in all of the Mn–Mn pairs at 2.94 Å, all at 4.60 Å, none at 5.95 Å and none at 6.12 Å", "energy_meV_per_magnetic_atom": -53}, {"order": "parallel spins", "energy_meV_per_magnetic_atom": 0}]}, "ground_state": {"method": "r²SCAN", "program": "dft", "energy_above_hull_meV_per_atom": 24}, "notes_on_the_results": {"notes": ["By their coarse meshes of k-points, the list's energies can be several meV off.", "Spins are opposed in all of the Mn–Mn pairs at 2.89 Å and in none at 3.98 Å. The spins form alternating (001) layers, 1.7 to 4.2 Å apart.", "This is the lowest state found from 12 collinear starts. The list's distances and energies, per Mn, are from rougher runs with fewer k-points, on the structure relaxed from parallel spins. With the two compared states relaxed and with the full k-points, this state lies 76 meV per Mn below parallel spins. The list leaves out further states, from −43 up."]}}